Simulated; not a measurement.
{"formula": "C4H6N6O", "space_group": "Cc", "property": "Bader charges", "method": {"name": "r²SCAN+rVV10, with Bader's analysis of the density", "program": "our DFT code", "known_error": "In our tests on over 100 crystals, our DFT code's and VASP's mean charges of an element differed by 0.01 e in the median, and by about 0.3 e at most, in perchlorates, where our DFT code's match a calculation with all the electrons."}, "notes": ["Sites are numbered by element in the order of the structure's list, and are given only where an element's atoms differ by 0.05 e or more.", "A Bader charge is not an oxidation state: in a salt it's usually smaller, and in an alloy it also counts how the atoms share the space.", "Our own script averages the atoms' charges, and gives any maximum of the density on a bond between two like atoms of a non-metal or metalloid to those atoms.", "The remaining notes are on the crystal's structure and ground state.", "In a crystal of molecules, the gap in r²SCAN+rVV10 was typically 35 to 45% narrower than by G₀W₀ in our tests."], "caution": "The crystal's structure or ground state is in some doubt; see the notes after the results.", "structure": {"cell": {"a": 3.589, "b": 15.996, "c": 10.766, "beta": 92.34}, "sites": [["C", "4a", 0, 0.1081, 0], ["C", "4a", 0.0219, 0.1579, 0.3405], ["C", "4a", 0.0514, 0.1622, 0.5422], ["C", "4a", 0.2387, 0.2183, 0.9387], ["H", "4a", 0.0236, 0.184, 0.6365], ["H", "4a", 0.336, 0.4302, 0.3128], ["H", "4a", 0.3938, 0.442, 0.556], ["H", "4a", 0.4498, 0.0339, 0.6422], ["H", "4a", 0.4366, 0.0237, 0.2622], ["H", "4a", 0.4693, 0.3243, 0.7447], ["O", "4a", 0.1027, 0.4916, 0.2098], ["N", "4a", 0.1213, 0.1823, 0.8341], ["N", "4a", 0.172, 0.1765, 0.0439], ["N", "4a", 0.1977, 0.0908, 0.3799], ["N", "4a", 0.2164, 0.0936, 0.5084], ["N", "4a", 0.4238, 0.295, 0.9397], ["N", "4a", 0.4698, 0.3893, 0.3761]], "relaxed_in": "r²SCAN+rVV10", "starting_structure": "a measured one from the Crystallography Open Database"}, "values": {"mean_charges_e": {"C": 1.18, "H": 0.4, "O": -1.26, "N": -0.98}, "charges_of_unlike_sites_e": {"C1": 1.07, "C2": 1.06, "C3": 1.04, "C4": 1.55, "H1": 0.22, "H2": 0.57, "H3": 0.19, "H4": 0.62, "H5": 0.62, "H6": 0.2, "N1": -0.74, "N2": -1.24, "N3": -0.79, "N4": -0.8, "N5": -1.42, "N6": -0.89}, "mean_basin_volumes_Å3": {"C": 7.6, "H": 3.6, "O": 19.0, "N": 13.8}}, "ground_state": {"method": "r²SCAN+rVV10", "program": "our DFT code", "energy_above_hull_meV_per_atom": 215, "magnetic_order": "none"}, "notes_on_the_results": {"notes": ["The remaining notes are on the crystal's structure and ground state.", "Its volume ends 7% smaller and its cell's a ends 7% shorter than in the measured structure from which it began. The calculation leaves out thermal and zero-point expansion."]}, "run_times": {"this_property": ["Our DFT code, r²SCAN+rVV10 single point with Bader charges (34 atoms, 144 k-points): 31 s on 16 vCPUs (Intel Xeon)."]}}